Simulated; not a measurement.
{"formula": "NiAsP", "space_group": "P2_1/c", "property": "optical response and colour of a metal", "method": {"name": "r²SCAN", "program": "dft", "known_error": "In our tests on 21 metals, its reflectance near 633 nm missed the measured one by 4 percentage points in the median, but by 19 to 28 in copper, TiN and AuAl₂, and in an earlier test by 38 in VN."}, "notes": ["The spectrum is that of independent particles, without local fields or spin–orbit coupling. The free electrons' damping isn't calculated, but taken as 0.1 eV. The transitions between bands are smeared by 0.1 eV, and their lifetimes, which would smooth peaks and dips, are left out.", "A reflectance is a flat surface's at normal incidence, and the colour is that of its mirror reflection in daylight. They and ε are means over polarisations. The film is free-standing and has that mean ε, and the sunlight is AM1.5G. The sphere is far smaller than the wavelength, and a value for a range is a mean over photon energy.", "The lowest plasmon is taken as the first energy at which ε₁ rises through zero with an ε₂ under 2, or under 5 if that zero is sharp. The strongest peak of energy loss can lie far higher. Over 8 eV ε₁ often grazes zero, so the plasmon can be many eV wide, and another zero could have counted. Its energy hasn't been tested against measurement."], "values": {"unscreened_plasma_energy_of_free_electrons_eV": 3.06, "least_unscreened_plasma_energy_over_polarisations_eV": 2.82, "polarisation_of_plasmon_and_onset": "in the direction in which the crystal conducts best", "lowest_plasmon_eV": 21.29, "interband_onset_eV": null, "reflectance_percent": {"450 nm": 58, "550 nm": 57, "633 nm": 57, "650 nm": 57}, "permittivity_at_633_nm": {"ε1": 13, "ε2": 32}, "interband_ε2": {"0.5 eV": 19, "0.75 eV": 12, "1 eV": 14, "1.25 eV": 24, "1.5 eV": 24, "2 eV": 31, "3 eV": 25, "5 eV": 8.7}, "colour_CIELAB": {"L*": 80, "a*": 0, "b*": -1, "C*": 1}, "sunlight_absorbed_by_an_opaque_piece_percent": 45, "daylight_through_a_10_nm_film_percent": 14, "width_of_hyperbolic_range_eV": 0.0, "absorption_of_a_small_sphere_in_water_um2_per_um3": {"400 to 700 nm": 8.3, "700 to 1350 nm": 2.6}, "mean_interband_ε2_from_800_to_2500_nm": 18}, "structure": {"cell": {"a": 5.754, "b": 5.609, "c": 5.748, "beta": 104.4}, "sites": [["Ni", "4e", 0.2372, 0.01, 0.2452], ["As", "4e", 0.3482, 0.6247, 0.1518], ["P", "4e", 0.1443, 0.1264, 0.8555]], "relaxed_in": "r²SCAN", "starting_structure": "a calculated one from the Alexandria database"}, "ground_state": {"method": "r²SCAN", "program": "dft", "energy_above_hull_meV_per_atom": 17, "magnetic_order": "none"}, "notes_on_the_results": {"notes": ["The free electrons' plasma energy is 3.06 eV (3.4 at 50° from a, 2.9 at 36° from c and 2.8 along b). The plasmon is given for light polarised in the direction in which the crystal conducts best. That polarisation's ε₁ first rises through zero at 0.73 eV, but with an ε₂ of 17 that is too damped to count as a plasmon. The lowest zero that is sharp, or has little loss, is the plasmon at 21.29 eV.", "Up to 8 eV, the mean ε₂ of the transitions between bands has a local peak of 33 at 1.9 eV. For light polarised in the direction in which the crystal conducts best, the ε₂ of the transitions between bands is already over 1 at 0.3 eV, the lowest energy that is looked at, so no onset is given. A clear window, in which it stays under 1 just above the plasmon, is looked for only where the plasmon lies under 5 eV.", "At 633 nm, depending on the polarisation, the reflectance runs from 54 to 60%, a contrast of 6 points.", "The absorption of a small sphere of it in water has no strong, clear peak between 0.5 and 5 eV, but rises to 63 μm² per μm³ by 5 eV. The sphere's plasmon needs ε₁ near −3.5 and a small ε₂.", "From 6.50 eV to 7.51 eV, ε₁ is negative for one polarisation and positive for another, and that is the widest of several such stretches. But to count as hyperbolic it has to be larger in size than ε₂ in both, and no such range is 0.05 eV wide. Within that stretch it comes nearest at 7.24 eV, where ε is −3.4 + 6.2i at 37° from a and 1.4 + 5.4i at 52° from c."]}, "run_times": {"this_property": ["r²SCAN single point with independent-particle optics (12 atoms, 336 k-points, 168-point k-mesh for the optics, 153 bands, k·p interpolation between the k-points): 34 s on 16 vCPUs (AMD EPYC)."]}}